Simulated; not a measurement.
{"formula": "AlO(OH)", "space_group": "Pnma", "property": "the elastic constants, and the bulk, shear and Young's moduli", "method": {"name": "small strains, starting from the crystal as relaxed in vdW-DF3-opt2", "program": "VASP 6.6.1", "run_in": "vdW-DF3-opt2", "as_run": ["VASP strained the relaxed crystal, in vdW-DF3-opt2."], "in_general": "The cell is strained slightly along each independent direction, its atoms are relaxed, and the elastic constants are read from the stresses, in the ground state's own method and magnetic order. The moduli are Hill's means for a dense polycrystal at 0 K. They say how a perfect crystal gives at first, and nothing of when it yields or breaks. Our DFT code, VASP or ABINIT gives the forces and stresses, and our own scripts fit the constants to them. Outside our DFT code they also relax the atoms, and they correct VASP's stress for its cutoff."}, "notes": ["VASP strained the relaxed crystal, in vdW-DF3-opt2."], "values": {"bulk_modulus_in_GPa": 156, "shear_modulus_in_GPa": 118, "Young's_modulus_in_GPa": 283}, "structure": {"cell": {"a": 9.454, "b": 2.856, "c": 4.395}, "sites": [["Al", "4c", 0.1431, 0.25, 0.0485], ["O", "4c", 0.3028, 0.25, 0.7957], ["O", "4c", 0.4454, 0.25, 0.3029], ["H", "4c", 0.4086, 0.25, 0.0853]], "relaxed_in": "vdW-DF3-opt2", "starting_structure": "a measured one from the Crystallography Open Database"}, "notes_on_the_results": {"notes": ["Elastic constants in GPa (atoms relaxed under strains of about 1%, x along a and y in the plane of a and b): C₁₁ = 336, C₁₂ = 89.9, C₁₃ = 79.1, C₂₂ = 380, C₂₃ = 50.1, C₃₃ = 266, C₄₄ = 94.0, C₅₅ = 123, C₆₆ = 126.", "A polycrystal, by Hill's mean: bulk modulus 156 GPa, shear modulus 118 GPa, Young's modulus 283 GPa, Poisson's ratio 0.20."]}, "run_times": {"this_calculation": ["The learned potential PET-OMat, finite-difference Hessian to precondition DFT's relaxation, 7 runs (16 atoms): 10 to 11 s each on 4 vCPUs, summing to 75 s.", "VASP, vdW-DF3-opt2 relaxation in a fixed cell for the elastic constants, 7 runs (16 atoms, 160 k-points): from 55 s (2 steps) to 3.6 min (4 steps) on 32 vCPUs, summing to 13 min.", "Together these used 7.2 vCPU-hours."]}}